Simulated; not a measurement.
{"formula": "K3Ce2AcS6", "space_group": "C2/m", "property": "orbital make-up of the electronic states", "method": {"name": "r²SCAN+rVV10, with Löwdin's projections of the states", "program": "our DFT code", "known_error": "In our tests on 61 crystals, our DFT code and VASP agreed within 0.05 eV on a centre and 1 point on a share nine times in ten, but another choice of orbitals often changes a share by 10 to 60% of itself, and typically moves a centre by 0.1 eV, or by 0.3 for an early metal's d and 0.7 for a metal's p."}, "notes": ["Our DFT code projects the states on free atoms' orbitals, made orthogonal by Löwdin's method, and our own script averages over energy, so counts and shares are approximate.", "A shell's centre is the mean energy of the middle 80% of its filled states, over all its element's atoms, and its marks are the means around their 10% and 90% points. Its count includes its share of the bonds, so a formally empty shell has one too.", "Energies are from the valence-band top, and states are counted down to −12 eV, or −17 for K 3p, Ce 5d, Ac 6d and S 3p. A shell may have gaps between its marks, so its centre is a mean and needn't be a level. Weight in a distant band can pull a mark far out, and the centre too.", "The shares of the highest filled and the lowest empty state are means over any states that are degenerate with them. Those within 0.3 eV can differ, since a flatter band nearby can outweigh that state.", "The rest of the states lies in shells that aren't named, such as most elements' outer s, or in no orbital, as between the atoms. Most metals' empty p shells aren't projected on, so their neighbours' counts and shares take in part of that weight.", "The d shells of Ce and Ac are wide enough to take in part of the neighbours' states, so their weight in the filled states can be too high.", "The f shell of Ac is empty in the free atom, so its count is mixed in from other states, and its weight in the filled states depends much on the projection.", "These states are calculated without spin–orbit coupling, which would split Ce 4f.", "The remaining notes are on the crystal's structure and ground state.", "r²SCAN leaves the 4f electron of trivalent Ce at the Fermi level, which can make an insulator a metal. A partly filled 4f shell has several states in r²SCAN, and a calculation can end in one that is up to 0.1 eV per atom above the lowest.", "r²SCAN+rVV10 can choose the wrong magnetic order, or give one to a crystal that really has none."], "caution": "The crystal's structure or ground state is in some doubt; see the notes after the results.", "structure": {"cell": {"a": 7.419, "b": 12.852, "c": 7.678, "beta": 108.81}, "sites": [["K", "2a", 0, 0, 0], ["K", "4g", 0, 0.3337, 0], ["Ce", "4h", 0, 0.1667, 0.5], ["Ac", "2d", 0, 0.5, 0.5], ["S", "4i", 0.2276, 0, 0.7132], ["S", "8j", 0.2427, 0.3282, 0.7125]], "relaxed_in": "r²SCAN+rVV10", "starting_structure": "a calculated one from the Alexandria database"}, "values": {"filled_shells": {"K 3p": {"electrons_per_atom": 6.0, "centre_eV": -14.38, "lower_mark_eV": -14.5, "upper_mark_eV": -14.3}, "Ce 5d": {"electrons_per_atom": 1.7, "centre_eV": null, "lower_mark_eV": null, "upper_mark_eV": -2.7}, "Ce 4f": {"electrons_per_atom": 1.2, "centre_eV": -0.25, "lower_mark_eV": -2.4, "upper_mark_eV": 0.0}, "Ac 6d": {"electrons_per_atom": 1.8, "centre_eV": null, "lower_mark_eV": null, "upper_mark_eV": -2.7}, "Ac 5f": {"electrons_per_atom": 0.4, "centre_eV": -2.72, "lower_mark_eV": -3.7, "upper_mark_eV": -2.2}, "S 3p": {"electrons_per_atom": 4.8, "centre_eV": -2.93, "lower_mark_eV": -3.8, "upper_mark_eV": -2.2}}, "shares_within_0.3_eV_of_the_valence_band_top_percent": {"Ce 4f": 99}, "shares_within_0.3_eV_of_the_conduction_band_bottom_percent": {"Ce 4f": 84, "Ce 5d": 6, "Ac 6d": 4, "S 3p": 3, "the rest": 3}, "shares_of_the_highest_filled_state_percent": {"Ce 4f": 100}, "shares_of_the_lowest_empty_state_percent": {"Ce 5d": 50, "Ac 6d": 24, "S 3p": 7, "Ce 4f": 1, "the rest": 17}}, "ground_state": {"method": "r²SCAN+rVV10", "program": "our DFT code", "energy_above_hull_meV_per_atom": 4, "magnetic_order": "antiferromagnetic", "kind_of_order_is_decided_in_this_method": false}, "notes_on_the_results": {"notes": ["Part of Ce 5d lies far down, among the s bands, which pull its lower mark down to −12.5 eV, and can pull its centre too, which comes out at −4.27 eV, so neither is given as a value.", "Part of Ac 6d lies far down, among the s bands, which pull its lower mark down to −12.6 eV, and can pull its centre too, which comes out at −4.72 eV, so neither is given as a value.", "The highest energy at which K 3p holds most of the states is −14.26 eV, and the next band begins 1.15 eV above that.", "The remaining notes are on the crystal's structure and ground state.", "The magnetic order is undecided, since the lowest states are too close to rank with confidence.", "The gap depends on the order: in r²SCAN+rVV10 and on the same k-points, another state, with a net moment of 2.0 μB per formula unit, has a gap that is 0.11 eV narrower.", "Beside the open 4f shell of trivalent Ce, the gap in r²SCAN+rVV10 usually opens at the 4f levels, and one of this size was typically a third of HSE06's in our tests."]}, "run_times": {"this_property": ["Our DFT code, r²SCAN+rVV10 single point with density of states (12 atoms, 4×4×4 k-mesh, 648-point k-mesh for the density of states, spin-polarised): 3.9 min on 16 vCPUs (Intel Xeon)."]}}